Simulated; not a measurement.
{"formula": "TlMnVSe3", "space_group": "Cmcm", "property": "relaxed structure and formation energy", "method": {"name": "r²SCAN", "program": "our DFT code", "known_error": "On magnetic metals in our tests, it missed measured formation enthalpies by 0.08 eV per atom and volumes by 2% on average. Its competing phases and elements may have used any of our builds. Put on one zero, their energies agreed within 0.13 meV per atom in nine of ten, but about one magnetic run in fifty ended in another state."}, "notes": ["A learned potential took the relaxation's first steps, and DFT finished it. No distortion of lower symmetry was looked for, except any that an order of spins or orbitals brings, so the crystal may be unstable against one.", "The values with spin–orbit coupling rest on a further run, with no atom moved and the spins started along c. All the others leave it out. In our tests on six compounds, our DFT code and VASP differed by 0.01 eV per atom on average in the coupling's effect on the formation energy.", "The hull is built from a list of measured and predicted phases of these elements, in the same method. Most of those were relaxed by a learned potential and then loosely by DFT, which in a few left the potential's cell as it was.", "In our tests the cohesive energies of 22 transition metals missed by 0.4 eV per atom on average, and a compound carries its elements' errors in proportion.", "Without spin–orbit coupling, which lowers free atoms of Tl, Pb, Bi and Po, the cohesive energy is too high.", "A label such as Se1 counts that element's sites, in the structure's order.", "Our list of phases has no other structure of this formula, so none was compared.", "Without a U, r²SCAN can turn an insulating sulfide or selenide with moments into a metal, as r²SCAN did GaV₄S₈ in our tests, though most such metals had no gap in HSE06 either.", "r²SCAN can give a metal moments that are too large, or that the real one lacks, and can choose the wrong order."], "caution": "Some of these results are doubtful; see the notes after them.", "values": {"formation_energy_eV_per_atom": -0.804, "energy_above_hull_meV_per_atom": 57, "cohesive_energy_eV_per_atom": 3.73, "band_gap_eV": 0.0, "states_at_fermi_level_per_eV_per_atom": 0.22, "unenhanced_sommerfeld_coefficient_mJ_per_K2_per_mol_of_atoms": 0.51, "density_g_per_cm3": 6.45, "volume_Å3_per_atom": 23.48, "magnetic_order": "antiferromagnetic", "kind_of_order_is_decided_in_this_method": true, "net_moment_μB_per_formula_unit": 0.0, "formation_energy_with_spin_orbit_eV_per_atom": -0.778, "band_gap_with_spin_orbit_eV": 0.0, "states_at_fermi_level_with_spin_orbit_per_eV_per_atom": 0.21, "dimensions_of_bonding": 3, "is_polar": false, "nearest_neighbours_Å": {"Mn–Se": 2.44, "V–Se": 2.62, "Tl–Se": 3.3}, "neighbours": {"Tl": "8 Se (2 at 3.30, 4 at 3.44 and 2 at 3.50 Å), 2 Mn at 3.62 Å and 2 Tl at 3.73 Å", "Mn": "4 Se (2 at 2.44 and 2 at 2.46 Å), 4 V at 3.21 Å and 2 Tl at 3.62 Å [MnSe₄ tetrahedron, angles 99 to 123°]", "V": "6 Se (4 at 2.62 and 2 at 2.72 Å) and 4 Mn at 3.21 Å [VSe₆ octahedron, angles 84 to 96°]", "Se1": "2 Mn at 2.46 Å (99° apart), 2 V at 2.72 Å and 2 Tl at 3.30 Å", "Se2": "1 Mn at 2.44 Å, 2 V at 2.62 Å and 3 Tl (2 at 3.44 and 1 at 3.50 Å)"}, "shortest_distances_of_other_pairs_Å": {"Mn–Mn": 3.73, "V–V": 3.73}, "lowest_mixture_of_other_formulas": [{"formula": "Tl2Mn3Se4", "space_group": "P2/c", "share_of_atoms": 0.429, "formation_energy_eV_per_atom": -0.798, "structure_is_by_analogy": true}, {"formula": "V3Se4", "space_group": "C2/m", "share_of_atoms": 0.333, "formation_energy_eV_per_atom": -1.047, "structure_is_from": "the Materials Project"}, {"formula": "Tl3VSe4", "space_group": "I-43m", "share_of_atoms": 0.191, "formation_energy_eV_per_atom": -0.658, "structure_is_from": "the Materials Project"}, {"formula": "MnSe", "space_group": "F-43m", "share_of_atoms": 0.048, "formation_energy_eV_per_atom": -0.94, "structure_is_from": "the Materials Project"}], "energy_above_that_mixture_meV_per_atom": 57}, "structure": {"cell": {"a": 3.733, "b": 14.848, "c": 10.165}, "sites": [["Tl", "4c", 0, 0.251, 0.25], ["Mn", "4c", 0, 0.5422, 0.25], ["V", "4a", 0, 0, 0], ["Se", "4c", 0, 0.9343, 0.25], ["Se", "8f", 0, 0.3793, 0.539]], "relaxed_in": "r²SCAN", "before_relaxation": {"source": "a calculated one from the Alexandria database", "space_group": "Cmcm", "cell": {"a": 3.651, "b": 15.444, "c": 9.787}, "sites": [["Tl", "4c", 0, 0.24, 0.25], ["Mn", "4c", 0, 0.5349, 0.25], ["V", "4a", 0, 0, 0], ["Se", "4c", 0, 0.9305, 0.25], ["Se", "8f", 0, 0.3824, 0.5408]]}}, "notes_on_the_results": {"notes": ["The states at the Fermi level are averaged over about 0.1 eV. Its bands overlap so little that this average may be what gives it most of them, so they and the Sommerfeld coefficient are only rough.", "Through its 8 Se, Tl shares faces with 2 Tl, edges with 4 Tl, 3 Mn and 6 V, and corners with 4 Mn and 4 V. Through its 4 Se, Mn shares edges with 3 Tl and 4 V, and corners with 4 Tl and 2 Mn (Mn–Se–Mn 99°). Through its 6 Se, V shares edges with 6 Tl, 4 Mn and 2 V, and corners with 4 Tl and 2 V (V–Se–V 138°).", "The formation energy is relative to hcp Tl, antiferromagnetic δ-Mn (lower in r²SCAN than its usual form), bcc V and trigonal Se.", "The MnSe in the mixture lies 40 meV per atom below its usual form, which is in space group Fm-3m (COD 1541251).", "It has no gap, as the valence and conduction bands overlap, by at least 0.20 eV.", "With spin–orbit coupling it has no gap, as the valence and conduction bands overlap by at least 0.15 eV. Without it there is none, as they overlap by at least 0.20 eV. The two overlaps come from different k-points, so a change in them needn't all be the coupling's."]}, "run_times": {"relaxation_and_ground_state": ["The learned potential PET-OMat, first guess at the structure, which DFT may not use (12 atoms): 10 s on 4 vCPUs (AMD EPYC).", "Our DFT code, r²SCAN single point (12 atoms, 48 k-points, spin-polarised): 34 s on 4 vCPUs (Intel Xeon).", "Our DFT code, r²SCAN single point, 21 runs (spin-polarised, light settings): from 12 s (12 atoms, 160 k-points) to 1.8 min (24 atoms, 96 k-points) on 16 vCPUs, summing to 12 min.", "Our DFT code, r²SCAN relaxation, 8 runs (spin-polarised): from 34 s (12 atoms, 320 k-points, 4 steps) to 99 s (24 atoms, 72 k-points, 7 steps) on 16 vCPUs, summing to 7.1 min.", "Our DFT code, r²SCAN single point with band energies, 3 runs (24 atoms, 160 k-points, spin-polarised): from 73 s (bands at 37 k-points) to 2.2 min (bands at 48 k-points) on 16 vCPUs, summing to 5.2 min.", "Our DFT code, r²SCAN single point with density of states (24 atoms, 32 k-points, 256-point k-mesh for the density of states, spin-polarised): 38 s on 16 vCPUs (Intel Xeon).", "Our DFT code, r²SCAN+SOC single point with density of states (24 atoms, 32 k-points, 256-point k-mesh for the density of states): 3.8 min on 16 vCPUs (Intel Xeon).", "Our DFT code, r²SCAN+SOC single point with band energies (24 atoms, 32 k-points, bands at 16 k-points): 2.0 min on 16 vCPUs (Intel Xeon).", "Together these used 8.2 vCPU-hours."]}}